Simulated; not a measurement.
{"formula": "Cs4(O2)6Cl", "space_group": "Im-3", "property": "Bader charges", "method": {"name": "r²SCAN, with Bader's analysis of the density", "program": "our DFT code", "known_error": "In our tests on over 100 crystals, our DFT code's and VASP's mean charges of an element differed by 0.01 e in the median, and by about 0.3 e at most, in perchlorates, where our DFT code's match a calculation with all the electrons."}, "notes": ["A Bader charge is not an oxidation state: in a salt it's usually smaller, and in an alloy it also counts how the atoms share the space.", "Our own script averages the atoms' charges, and gives any maximum of the density on a bond between two like atoms of a non-metal or metalloid to those atoms.", "The remaining notes are on the crystal's structure and ground state.", "r²SCAN can choose the wrong magnetic order, or give one to a crystal that really has none."], "caution": "The crystal's structure or ground state is in some doubt; see the notes after the results.", "values": {"mean_charges_e": {"Cs": 0.91, "Cl": -0.87, "O": -0.23}, "mean_basin_volumes_Å3": {"Cs": 38.9, "Cl": 47.9, "O": 15.0}}, "structure": {"cell": {"a": 9.151}, "sites": [["Cs", "8c", 0.25, 0.25, 0.25], ["Cl", "2a", 0, 0, 0], ["O", "24g", 0, 0.1113, 0.4311]], "relaxed_in": "r²SCAN", "starting_structure": "a calculated one from the Alexandria database"}, "ground_state": {"method": "r²SCAN", "program": "our DFT code", "energy_above_hull_meV_per_atom": 56, "magnetic_order": "ferromagnetic", "kind_of_order_is_decided_in_this_method": false}, "notes_on_the_results": {"notes": ["The remaining notes are on the crystal's structure and ground state.", "The magnetic order is undecided, since the lowest states are too close to rank with confidence.", "Where a spin is spread over several atoms, as here, the gap in r²SCAN was typically about half of HSE06's in our tests."]}, "run_times": {"this_property": ["Our DFT code, r²SCAN single point with Bader charges (17 atoms, 108 k-points, spin-polarised): 49 s on 4 vCPUs (Intel Xeon)."]}}